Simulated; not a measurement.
{"formula": "Zr8Pd3Zn", "space_group": "P4/mmm", "property": "surface energy and work function", "of": {"face": "(1 0 1)", "terminations": ["Zr, with Pd at 0.26 Å, Zr at 0.52 Å, Zr at 0.82 Å, Pd at 1.08 Å, Zr at 1.34 Å, Zr at 1.64 Å and Zn at 1.90 Å beneath it as cut", "Zr, with Pd at 0.26 Å, Zr at 0.52 Å, Zr at 0.82 Å and Zn at 1.08 Å beneath it as cut"]}, "method": {"name": "r²SCAN on a slab", "program": "dft", "known_error": "In our r²SCAN tests, work functions were 0.2 eV too low on average and up to 0.7 (37 faces of 16 crystals), and five elements' mean surface energies within 21% of measurement; compounds' are untested."}, "notes": ["The surface stress is rough: in our test on one face of a metal, it went from 0.8 to 1.9 N/m with the mesh and the thickness.", "The cut breaks 21.8 Zr–Zr (3.10 to 3.32 Å), 16.4 Zr–Pd (2.90 to 2.91 Å), 5.5 Zr–Zn (2.91 Å), 4.1 Pd–Pd (3.32 Å) and 1.4 Zn–Zn (3.32 Å) bonds per nm², for the two new faces together.", "The slab's two sides differ, so its energy and stress are their means, and any pair of numbers is in the order of the terminations.", "The slab is bare and stoichiometric. A learned potential (PET-OMat) chose its cut and starting positions, from which r²SCAN relaxed it, with its middle held. A reconstruction may have been missed, and no other thickness was tried."], "structure": {"cell": {"a": 3.325, "c": 21.784}, "sites": [["Zr", "2g", 0, 0, 0.171], ["Zr", "2g", 0, 0, 0.3276], ["Zr", "2h", 0.5, 0.5, 0.0781], ["Zr", "2h", 0.5, 0.5, 0.4215], ["Pd", "1a", 0, 0, 0], ["Pd", "2h", 0.5, 0.5, 0.2492], ["Zn", "1b", 0, 0, 0.5]], "relaxed_in": "r²SCAN", "starting_structure": "a guess, made by putting other elements into another crystal's structure, and relaxing or resizing it with learned potentials", "slab": {"atoms": 48, "thickness_A": 13.1, "surface_cell": {"a": 3.32, "b": 22.04, "gamma": 90.0}}}, "values": {"mean_surface_energy_J_per_m2": 1.98, "work_function_eV": [3.64, 3.63], "mean_tensile_surface_stress_averaged_over_directions_N_per_m": 1.9, "outer_atoms_move_out_from_slab_middle_A": [{"Zr": -0.17}, {"Zr": -0.15}]}, "ground_state": {"method": "r²SCAN", "program": "dft", "energy_above_hull_meV_per_atom": 0, "magnetic_order": "none"}, "notes_on_the_results": {"notes": ["Another cut of this face gives 1.99 J/m²."]}, "run_times": {"this_property": ["The learned potential PET-OMat, first guess at the structure, which DFT may not use (12 atoms): 8 s on 4 vCPUs (Intel Xeon).", "The learned potential PET-OMat, screening and relaxations of candidate slabs, 3 runs (at most 112 atoms): from 58 s (1 face) to 3.5 min (15 faces) on 16 vCPUs, summing to 5.5 min.", "r²SCAN relaxation in a fixed cell, 7 runs (cell with vacuum): from 15 s (24 atoms, 64 k-points, 4 steps) to 5.5 min (48 atoms, 22 k-points, 8 steps) on 16 vCPUs, summing to 19 min.", "r²SCAN single point (12 atoms, 289 k-points, cell with vacuum): 84 s on 4 vCPUs (Intel Xeon).", "r²SCAN single point, 11 runs: from 7 s (12 atoms, 867 k-points) to 3.6 min (96 atoms, 34 k-points, cell with vacuum) on 16 vCPUs, summing to 14 min.", "Together these used 10 vCPU-hours.", "These runs were for 7 cuts of its faces together."]}}